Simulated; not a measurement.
{"formula": "Pt6Cu2In", "space_group": "P4_2/mnm", "property": "electric field gradients and quadrupole couplings", "method": {"name": "r²SCAN", "program": "dft", "known_error": "These runs use's own PAW data, which differ from the ground state's."}, "notes": ["The gradients are for atoms at rest. Vzz is the tensor's principal value of largest size. A coupling is the size of eQVzz/h, for the isotope's tabulated quadrupole moment Q (Stone, IAEA, INDC(NDS)-0833, 2021). A site's number counts its element's sites in the structure's order.", "Spin–orbit coupling is left out, which can move the gradients at and beside Pt and In. In our tests it moved some heavy elements' by next to nothing, and Bi's in Bi₂Se₃ by over half."], "caution": "Some of these results are doubtful; see the notes after them.", "values": {"sites": {"Pt1": {"Vzz_1e21_V_per_m2": -6.97, "asymmetry": 0.7, "Vzz_axis": "at right angles to c"}, "Pt2": {"Vzz_1e21_V_per_m2": 5.62, "asymmetry": 0.31, "Vzz_axis": "at right angles to c (along its bonds to In and Pt)"}, "Cu": {"Vzz_1e21_V_per_m2": -1.52, "asymmetry": 0.12, "isotope": "63Cu", "quadrupole_coupling_size_MHz": 8.1, "highest_NQR_line_MHz": 4.06}, "In": {"Vzz_1e21_V_per_m2": -6.61, "asymmetry": 0.05, "isotope": "115In", "quadrupole_coupling_size_MHz": 123, "highest_NQR_line_MHz": 20.5}}}, "structure": {"cell": {"a": 8.305, "c": 3.904}, "sites": [["Pt", "4f", 0.3353, 0.3353, 0], ["Pt", "8i", 0, 0.3316, 0], ["Cu", "4g", 0.3254, 0.6746, 0], ["In", "2a", 0, 0, 0]], "relaxed_in": "r²SCAN", "starting_structure": "a calculated one from the Alexandria database"}, "ground_state": {"method": "r²SCAN", "program": "dft", "energy_above_hull_meV_per_atom": 37, "magnetic_order": "none"}, "notes_on_the_results": {"notes": ["By Löwdin's projections in the DFT code, Pt1's d orbitals hold 9.06 electrons, and dxy + dx²−y² − (dxz + dyz)/2 − dz² is +0.05, with z along the axis of Vzz; Pt2's d orbitals hold 9.05 electrons, and dxy + dx²−y² − (dxz + dyz)/2 − dz² is −0.01, with z along the axis of Vzz. These counts move charge from anions to cations, so they compare only between sites with like neighbours, and to about 0.03 electron. A positive imbalance makes Vzz more positive, but uneven p orbitals, which aren't counted, often outweigh it.", "The gradient at Pt1 and Pt2 is what is left of large parts that cancel.", "At Cu and In, a coarser mesh of k-points may change the gradient by up to a quarter, or by 0.04 × 10²¹ V/m² where it is small.", "We haven't compared a gradient at Pt1 and Pt2 with measurement, so the known error doesn't cover it."]}, "run_times": {"this_property": ["r²SCAN single point with electric field gradients (18 atoms, 704 k-points): 2.0 min on 4 vCPUs (Intel Xeon).", "r²SCAN single point with electric field gradients on a coarser k-mesh as a check (18 atoms, 350 k-points): 2.0 min on 4 vCPUs (Intel Xeon).", "r²SCAN single point (18 atoms, 350 k-points): 34 s on 16 vCPUs (Intel Xeon).", "Together these used 25 vCPU-minutes."]}}